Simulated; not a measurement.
{"formula": "GeTe", "space_group": "Fm-3m", "property": "a calculation that gave no result", "of": {"calculation": "an absorption spectrum with spin–orbit coupling", "settings": {"gap": "HSE06", "wavelength": 589, "thickness": 500}}, "method": {"name": "an absorption spectrum with spin–orbit coupling, for the crystal as relaxed in r²SCAN+rVV10", "program": "dft"}, "notes": ["The remaining notes are on the crystal's structure and ground state.", "A real form can lie above another if it is made at high pressure or temperature. DFT can also misrank two forms, as r²SCAN puts rutile above anatase, and hcp Co above bcc.", "The ground state's two gaps alone don't show whether spin–orbit coupling has inverted the bands.", "With spin–orbit coupling a gap in r²SCAN+rVV10 is usually too narrow, unless the bands are inverted, so it needn't be nearer the real one than the gap without."], "caution": "The crystal's structure or ground state is in some doubt; see the notes after the results.", "structure": {"cell": {"a": 5.945}, "sites": [["Ge", "4a", 0, 0, 0], ["Te", "4b", 0.5, 0.5, 0.5]], "relaxed_in": "r²SCAN+rVV10", "starting_structure": "a calculated one from the Materials Project"}, "ground_state": {"method": "r²SCAN+rVV10", "program": "dft", "energy_above_hull_meV_per_atom": 49, "magnetic_order": "none"}, "notes_on_the_results": {"notes": ["With spin–orbit coupling r²SCAN's bands have no gap, against 0.12 eV without it, and a metal's spectrum with the coupling hasn't been set up here.", "The remaining notes are on the crystal's structure and ground state.", "The crystal lies 49 meV per atom above another structure of this formula, one from Alexandria in space group R-3m, whose strongest bonds, judged by their lengths, form layers.", "In r²SCAN+rVV10, a gap as narrow as this crystal's is often half the real one, or less."]}, "run_times": {"this_calculation": ["r²SCAN single point, 2 runs (2 atoms): 1 s (6×6×6 k-mesh) and 2 s (9×9×9 k-mesh) on 4 vCPUs (Intel Xeon).", "r²SCAN single point with band energies, 6 runs (2 atoms, 432 k-points): from 1 s to 5 s (both of those: bands at 7 k-points) on 4 vCPUs (Intel Xeon), summing to 15 s.", "r²SCAN+SOC single point with band energies (2 atoms, 7×7×7 k-mesh, with a search for the band edges): 16 s on 4 vCPUs (Intel Xeon).", "Together these used 2.3 vCPU-minutes."]}}